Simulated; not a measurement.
{"formula": "LiBa2AgO4", "space_group": "P4/mmm", "property": "electric field gradients and quadrupole couplings", "method": {"name": "r²SCAN", "program": "dft", "known_error": "In our tests on 74 crystals, 83 quadrupole couplings of various elements lay typically 10% from the measured ones, and within 25% four times in five, though small ones can be far off."}, "notes": ["The gradients are for atoms at rest. Vzz is the tensor's principal value of largest size. A coupling is the size of eQVzz/h, for the isotope's tabulated quadrupole moment Q (Stone, IAEA, INDC(NDS)-0833, 2021).", "The remaining notes are on the crystal's structure and ground state.", "In our tests on oxides and fluorides of Cu or Ag that is beyond divalent, the gap in r²SCAN was typically 45 to 65% narrower than HSE06's, which may itself be too wide."], "values": {"sites": {"Li": {"Vzz_1e21_V_per_m2": 0.44, "asymmetry": 0.0, "Vzz_axis": "along c", "isotope": "7Li", "quadrupole_coupling_size_MHz": 0.423, "highest_NQR_line_MHz": 0.212}, "Ag": {"Vzz_1e21_V_per_m2": 5.67, "asymmetry": 0.0}, "Ba": {"Vzz_1e21_V_per_m2": -14.8, "asymmetry": 0.33, "isotope": "137Ba", "quadrupole_coupling_size_MHz": 84.4, "highest_NQR_line_MHz": 42.9}, "O": {"Vzz_1e21_V_per_m2": 14.7, "asymmetry": 0.33, "isotope": "17O", "quadrupole_coupling_size_MHz": 9.11, "highest_NQR_line_MHz": 2.68}}}, "structure": {"cell": {"a": 5.87, "c": 3.711}, "sites": [["Li", "1a", 0, 0, 0], ["Ag", "1c", 0.5, 0.5, 0], ["Ba", "2e", 0, 0.5, 0.5], ["O", "4j", 0.2552, 0.2552, 0]], "relaxed_in": "r²SCAN", "starting_structure": "a calculated one, made by putting other elements into a structure from the Materials Project or the Crystallography Open Database and relaxing it with the learned potential PET-OMat"}, "ground_state": {"method": "r²SCAN", "program": "dft", "energy_above_hull_meV_per_atom": 30, "magnetic_order": "none"}, "run_times": {"this_property": ["r²SCAN single point with electric field gradients (8 atoms, 300 k-points): 8 s on 4 vCPUs (Intel Xeon)."]}}